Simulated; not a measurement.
{"formula": "C7H19Cl2CuN3", "space_group": "P-1", "property": "magnetic ground state among collinear orders", "method": {"name": "r²SCAN+rVV10", "program": "dft", "known_error": "On insulators without a U in our tests, it told rightly whether a magnet has a net moment or is an antiferromagnet in 124 of 135, missed measured ordered moments by 0.4 μB on average, and gave an order to 9 of 22 that really have none. Its competing phases and elements may have used any of our builds. Put on one zero, their energies agreed within 0.13 meV per atom in nine of ten, but about one magnetic run in fifty ended in another state."}, "notes": ["The moments are spins alone, and a site's is that within a sphere whose radius is about 0.4 of its atom's shortest bond.", "A label such as N1 counts that element's sites, in the structure's order.", "r²SCAN binds monovalent Cu in halides too weakly against divalent Cu and the metal, by 0.3 to 0.5 eV for each Cu atom in our tests against measurement. So it makes the real CuCl, CuBr and CuI unstable, and halides with less Cu too stable.", "Without a U, the gap in r²SCAN+rVV10 of a compound with moments on an open d shell can be several times too narrow."], "caution": "Some of these results are doubtful; see the notes after them.", "structure": {"cell": {"a": 6.567, "b": 9.222, "c": 9.341, "alpha": 96.27, "beta": 102.92, "gamma": 90.46}, "sites": [["N", "2i", 0.1744, 0.0994, 0.4271], ["N", "2i", 0.211, 0.3354, 0.2376], ["N", "2i", 0.2566, 0.0861, 0.023], ["H", "2i", 0.0082, 0.3643, 0.474], ["H", "2i", 0.0141, 0.0918, 0.4003], ["H", "2i", 0.0445, 0.5265, 0.8109], ["H", "2i", 0.0617, 0.6901, 0.9344], ["H", "2i", 0.1059, 0.6983, 0.7561], ["H", "2i", 0.1076, 0.0915, 0.9598], ["H", "2i", 0.1424, 0.3395, 0.928], ["H", "2i", 0.1755, 0.1903, 0.6438], ["H", "2i", 0.2255, 0.4431, 0.6044], ["H", "2i", 0.2258, 0.0017, 0.4612], ["H", "2i", 0.2581, 0.5291, 0.3825], ["H", "2i", 0.2963, 0.5225, 0.1526], ["H", "2i", 0.2998, -0.018, 0.0008], ["H", "2i", 0.391, 0.4124, 0.9335], ["H", "2i", 0.3954, 0.1539, 0.8569], ["H", "2i", 0.4139, 0.2097, 0.5875], ["H", "2i", 0.4494, 0.3948, 0.4214], ["H", "2i", 0.4528, 0.8111, 0.9596], ["H", "2i", 0.499, 0.399, 0.2036], ["Cu", "2i", 0.2564, 0.1062, 0.2368], ["C", "2i", 0.0136, 0.6436, 0.8191], ["C", "2i", 0.1787, 0.3624, 0.507], ["C", "2i", 0.2439, 0.2139, 0.5518], ["C", "2i", 0.2817, 0.4117, 0.3896], ["C", "2i", 0.3059, 0.341, 0.9876], ["C", "2i", 0.3349, 0.4063, 0.1475], ["C", "2i", 0.3892, 0.1892, 0.9713], ["Cl", "2i", 0.1847, 0.8464, 0.2043], ["Cl", "2i", 0.3537, 0.8694, 0.6685]], "relaxed_in": "r²SCAN+rVV10", "starting_structure": "a measured one from the Crystallography Open Database"}, "values": {"magnetic_order": "antiferromagnetic", "kind_of_order_is_decided_in_this_method": true, "net_moment_μB_per_formula_unit": 0.0, "site_moments_μB": {"N1": [0.03, -0.03], "N2": [0.08, -0.08], "Cu": [0.59, -0.59], "Cl1": [0.08, -0.08]}, "list_of_orders": [{"order": "the ground state's order (spins opposed in none of the Cu–Cu pairs at 5.11 Å, all at 5.78 Å, none at 6.18 Å and none at 8.48 Å)", "energy_meV_per_magnetic_atom": -2.1}, {"order": "spins opposed in none of the Cu–Cu pairs at 5.11 Å, none at 5.78 Å, all at 6.18 Å and all at 8.48 Å", "energy_meV_per_magnetic_atom": -2.0}, {"order": "spins opposed in all of the Cu–Cu pairs at 5.11 Å, all at 5.78 Å, all at 6.18 Å and none at 8.48 Å", "energy_meV_per_magnetic_atom": -1.7}, {"order": "spins opposed in all of the Cu–Cu pairs at 5.11 Å, none at 5.78 Å, none at 6.18 Å and all at 8.48 Å", "energy_meV_per_magnetic_atom": -1.7}, {"order": "parallel spins", "energy_meV_per_magnetic_atom": 0}]}, "ground_state": {"method": "r²SCAN+rVV10", "program": "dft", "energy_above_hull_meV_per_atom": 120}, "notes_on_the_results": {"notes": ["By their coarse meshes of k-points, the list's energies can be several meV off.", "Its volume ends 5% smaller than in the measured structure from which it began. The calculation leaves out thermal and zero-point expansion.", "Spins are parallel out to 5.11 Å, and opposed in all of the Cu–Cu pairs at 5.78 Å and in none at 6.18 Å. The spins form (011) layers 1.9 to 4.2 Å apart, two up and two down.", "This is the lowest state found from 17 collinear starts. The list's distances and energies, per Cu, are from rougher runs with fewer k-points, on the structure relaxed from parallel spins. With the full k-points, and relaxed only where that promised a gain, this state lies 2.0 meV per Cu below parallel spins. Relaxing this order promised next to no gain, so its structure is the one to which the parallel start relaxed. The list leaves out further states, from −1.5 up."]}}